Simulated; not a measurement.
{"formula": "Ba2MgAu", "space_group": "R3m", "property": "relaxed structure and formation energy", "method": {"name": "r²SCAN+rVV10", "program": "dft", "known_error": "On layered crystals in our tests, it missed measured formation enthalpies by 0.08 eV per atom and volumes by 1.9% on average. Its competing phases and elements may have used any of our builds. Put on one zero, their energies agreed within 0.13 meV per atom in nine of ten, but about one magnetic run in fifty ended in another state."}, "notes": ["A learned potential took the relaxation's first steps, and DFT finished it. No distortion of lower symmetry was looked for, except any that an order of spins or orbitals brings, so the crystal may be unstable against one.", "In our tests the cohesive energies of 22 transition metals missed by 0.4 eV per atom on average, and a compound carries its elements' errors in proportion.", "The states at the Fermi level are averaged over about 0.1 eV.", "A label such as Ba1 counts that element's sites, in the structure's order.", "The formation energy is relative to bcc Ba, hcp Mg and fcc Au.", "Our list of phases has no other structure of this formula, so none was compared."], "structure": {"cell": {"a": 4.76, "c": 25.268}, "sites": [["Ba", "3a", 0, 0, 0], ["Ba", "3a", 0, 0, 0.1794], ["Mg", "3a", 0, 0, 0.4226], ["Au", "3a", 0, 0, 0.7573]], "relaxed_in": "r²SCAN+rVV10", "before_relaxation": {"source": "a calculated one from the Alexandria database", "space_group": "R3m", "cell": {"a": 4.807, "c": 25.632}, "sites": [["Ba", "3a", 0, 0, 0], ["Ba", "3a", 0, 0, 0.1774], ["Mg", "3a", 0, 0, 0.4221], ["Au", "3a", 0, 0, 0.7551]]}}, "values": {"formation_energy_eV_per_atom": -0.385, "energy_above_hull_meV_per_atom": 47, "cohesive_energy_eV_per_atom": 2.91, "band_gap_eV": 0.0, "states_at_fermi_level_per_eV_per_atom": 0.84, "unenhanced_sommerfeld_coefficient_mJ_per_K2_per_mol_of_atoms": 1.97, "density_g_per_cm3": 4.98, "volume_Å3_per_atom": 41.32, "magnetic_order": "antiferromagnetic", "kind_of_order_is_decided_in_this_method": true, "net_moment_μB_per_formula_unit": 0.0, "formation_energy_with_spin_orbit_eV_per_atom": -0.395, "band_gap_with_spin_orbit_eV": 0.0, "states_at_fermi_level_with_spin_orbit_per_eV_per_atom": 0.81, "dimensions_of_bonding": 2, "is_polar": true, "nearest_neighbours_Å": {"Mg–Au": 2.75, "Ba–Au": 3.55, "Ba–Mg": 3.55}, "neighbours": {"Ba1": "3 Mg at 3.55 Å and 3 Au at 3.58 Å", "Ba2": "3 Au at 3.55 Å and 3 Mg at 3.57 Å", "Mg": "3 Au at 2.75 Å and 6 Ba (3 at 3.55 and 3 at 3.57 Å)", "Au": "3 Mg at 2.75 Å and 6 Ba (3 at 3.55 and 3 at 3.58 Å)"}, "lowest_mixture_of_other_formulas": [{"formula": "Ba3Au2", "space_group": "R-3", "share_of_atoms": 0.625, "formation_energy_eV_per_atom": -0.629, "structure_is_from": "the Materials Project"}, {"formula": "BaMg2", "space_group": "P6_3/mmc", "share_of_atoms": 0.375, "formation_energy_eV_per_atom": -0.105, "structure_is_from": "the Materials Project"}], "energy_above_that_mixture_meV_per_atom": 47}, "notes_on_the_results": {"notes": ["The values with spin–orbit coupling rest on a further run, with no atom moved and the spins started along c. All the others leave it out. The coupling's change in the states at the Fermi level is only rough, above all near a band's edge, since its tetrahedra aren't corrected for the bands' curvature.", "The hull is built from a list of measured and predicted phases of these elements, in the same method. Most of those were relaxed by a learned potential and then loosely by DFT, which in a few left the potential's cell as it was. Unlike the crystal, the competing phases and elements weren't searched for opposed orders of spins that no one atom holds, which could lower some of them.", "The strongest bonds, judged by their lengths, form layers, and the shortest contact between those is Ba–Ba at 4.76 Å.", "The relaxed crystal is itself among the listed phases, one from Alexandria.", "Each spin is spread over several atoms or lies between them. The spin density's absolute value adds up to 0.95 μB per formula unit, and the moments within atomic spheres, without their signs, to 0.04. The state that counts as parallel spins has a net moment of 0.21 μB per formula unit, though part of that state's own spin density is opposed, so that its absolute value adds up to 0.90. DFT often gives a metal weak moments that the real one lacks, so this one's may not be real."]}, "run_times": {"relaxation_and_ground_state": ["The learned potential PET-MAD, first guess at the structure, which DFT may not use (4 atoms): 15 s on 4 vCPUs (AMD EPYC).", "r²SCAN+rVV10 single point, 8 runs: from 8 s (4 atoms, 242 k-points, light settings) to 50 s (8 atoms, 121 k-points, spin-polarised, light settings) on 4 vCPUs (AMD EPYC), summing to 3.4 min.", "r²SCAN+rVV10 single point, 2 runs (8 atoms, 128 k-points, spin-polarised, light settings): 28 to 35 s each on 16 vCPUs (AMD EPYC).", "r²SCAN+rVV10 relaxation, 4 runs (4 atoms): from 18 s (256 k-points, spin-polarised, 5 steps) to 63 s (1,372 k-points, spin-polarised, 5 steps) on 16 vCPUs (AMD EPYC), summing to 2.5 min.", "r²SCAN+rVV10 single point, 10 runs (spin-polarised): from 21 s (4 atoms, 108 k-points, light settings) to 3.0 min (8 atoms, 675 k-points) on 4 vCPUs (Intel Xeon), summing to 13 min.", "r²SCAN+rVV10 single point (8 atoms, 2,000 k-points, spin-polarised): 2.4 min on 16 vCPUs (Intel Xeon).", "r²SCAN+rVV10 single point, with its SCF unconverged (8 atoms, 2,000 k-points, spin-polarised): 34 min on 4 vCPUs (Intel Xeon).", "r²SCAN+rVV10 single point (8 atoms, 2,000 k-points, spin-polarised): 14 min on 16 vCPUs (Intel Xeon).", "r²SCAN+rVV10 relaxation (8 atoms, 675 k-points, spin-polarised, 5 steps): 2.1 min on 16 vCPUs (Intel Xeon).", "r²SCAN+rVV10 single point with band energies (8 atoms, 675 k-points, bands at 88 k-points, spin-polarised): 2.7 min on 4 vCPUs (Intel Xeon).", "r²SCAN+rVV10 single point with density of states (8 atoms, 100 k-points, 800-point k-mesh for the density of states, spin-polarised): 70 s on 4 vCPUs (Intel Xeon).", "r²SCAN+rVV10+SOC single point with density of states (8 atoms, 100 k-points, 800-point k-mesh for the density of states): 13 min on 16 vCPUs (Intel Xeon).", "Together these used 13 vCPU-hours."]}}